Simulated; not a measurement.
{"formula": "CsLaIn2Cl6", "space_group": "R3", "property": "spin–orbit splittings at the band edges", "method": {"name": "r²SCAN with spin–orbit coupling", "program": "dft", "known_error": "In our tests on 11 semiconductors with no atom heavier than tellurium, r²SCAN's split-off energies were typically 5% under the measured ones (in Carrier and Wei, arXiv:cond-mat/0403409), while its gaps are usually too narrow, and its spin splittings have had only one test against measurement (Sakano et al., arXiv:1205.3005)."}, "notes": ["The bands, and so the gap, were made self-consistent with spin–orbit coupling, with no atom moved.", "Coordinates of k are in the reciprocal axes of the conventional cell.", "The remaining notes are on the crystal's structure and ground state.", "The gap of a halide in r²SCAN+rVV10 is typically 25 to 35% too narrow, by our tests."], "caution": "The crystal's structure or ground state is in some doubt; see the notes after the results.", "structure": {"cell": {"a": 8.15, "c": 17.803}, "sites": [["Cs", "3a", 0, 0, 0], ["La", "3a", 0, 0, 0.4604], ["In", "3a", 0, 0, 0.2333], ["In", "3a", 0, 0, 0.7529], ["Cl", "9b", -0.0002, 0.5999, 0.1957], ["Cl", "9b", 0.0368, 0.2673, 0.3507]], "relaxed_in": "r²SCAN+rVV10", "starting_structure": "a calculated one from the Alexandria database"}, "values": {"r²SCAN_gap_without_the_coupling_eV": 3.52, "r²SCAN_gap_with_the_coupling_eV": 3.44, "valence_top_at": "near k = (0.01, −0.01, 0.75)", "conduction_bottom_at": "near k = (0.17, 0.5, 0.42)", "valence_spin_splitting_meV": 11, "conduction_spin_splitting_meV": 30}, "ground_state": {"method": "r²SCAN+rVV10", "program": "dft", "energy_above_hull_meV_per_atom": 109, "magnetic_order": "none"}, "notes_on_the_results": {"notes": ["Without the coupling, neither edge is a threefold level that lies clear of the other bands, so no split-off energy is given.", "Spins at the valence edge: the band's two branches lie 11 meV apart, with their spins roughly along [0 0 1]. The edge is a valley away from the k-points at which time reversal makes them meet, so it has no linear coefficient.", "Spins at the conduction edge: the band's two branches lie 30 meV apart. The edge is a valley away from the k-points at which time reversal makes them meet, so it has no linear coefficient. Of such points the band comes nearest to the edge at the zone-boundary point k = (0, 0.5, 1), 14 meV higher, near which its branches part by 2αk, with α of 0.10 eV Å roughly along [2 0 −1], 0.08 roughly along [2 −2 1], and under 0.05 at right angles to both.", "The remaining notes are on the crystal's structure and ground state.", "The crystal's relaxation moved far from the starting structure."]}, "run_times": {"this_property": ["r²SCAN single point, 2 runs (10 atoms): 6 s (3×3×3 k-mesh) and 43 s (5×5×5 k-mesh) on 4 vCPUs (Intel Xeon).", "r²SCAN single point with band energies, 2 runs (10 atoms, 3×3×3 k-mesh): 11 s (bands at 25 k-points) and 30 s (bands at 48 k-points) on 4 vCPUs (Intel Xeon).", "r²SCAN+SOC single point with band energies (10 atoms, 3×3×3 k-mesh, with a search for the band edges over many further k-points): 17 s on 16 vCPUs (AMD EPYC).", "Together these used 11 vCPU-minutes."]}}